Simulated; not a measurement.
{"formula": "La2Pd4SbAs3", "space_group": "P-4m2", "property": "plasma frequency and Fermi velocity", "method": {"name": "r²SCAN", "program": "The DFT code and BoltzTraP2 26.3.1", "known_error": "In our tests on 28 metals, its plasma frequencies missed the measured ones by 13% in the median and were mostly too high, most of all in the magnets Fe and FeSn, at 1.7 and 2.6 times the measured."}, "notes": ["BoltzTraP2 interpolated the bands from 654 irreducible k-points. The sums over the Fermi surface are at 300 K, without spin–orbit coupling. The plasma frequency is Drude's, unscreened. All electrons are taken to have one mean free path λ, which isn't calculated. Correlations that make electrons heavier are left out."], "values": {"plasma_frequency_eV": 3.58, "rms_fermi_velocity_1e5_m_per_s": 4.74, "resistivity_times_mean_free_path_1e-16_ohm_m2": 20.0, "lowest_plasma_frequency_eV": 2.92, "highest_plasma_frequency_eV": 3.87, "resistivity_times_mean_free_path_along_best_axis_1e-16_ohm_m2": 16.9, "resistivity_times_mean_free_path_along_worst_axis_1e-16_ohm_m2": 31.3}, "structure": {"cell": {"a": 4.471, "c": 10.28}, "sites": [["La", "2g", 0, 0.5, 0.236], ["Pd", "1a", 0, 0, 0], ["Pd", "1b", 0.5, 0.5, 0], ["Pd", "2g", 0, 0.5, 0.6335], ["Sb", "1c", 0.5, 0.5, 0.5], ["As", "1d", 0, 0, 0.5], ["As", "2g", 0, 0.5, 0.8732]], "relaxed_in": "r²SCAN", "starting_structure": "a calculated one from the Alexandria database"}, "ground_state": {"method": "r²SCAN", "program": "dft", "energy_above_hull_meV_per_atom": 47, "magnetic_order": "none"}, "notes_on_the_results": {"notes": ["The plasma frequency is 3.87 eV in the ab plane and 2.92 along c, with a root mean square of 3.58. On their own k-mesh, these sums have 0.45 states per eV and atom at the Fermi level.", "The resistivity times λ is 16.9 × 10⁻¹⁶ Ω m² in the ab plane and 31.3 along c, with a harmonic mean of 20.0."]}, "run_times": {"this_property": ["r²SCAN single point with band energies (10 atoms, 256 k-points, bands at 50 k-points): 44 s on 4 vCPUs (AMD EPYC).", "r²SCAN single point with band energies, 6 runs (10 atoms, 256 k-points): from 18 s (bands at 105 k-points) to 39 s (bands at 320 k-points) on 16 vCPUs (AMD EPYC), summing to 3.1 min.", "BoltzTraP2, band interpolation and Boltzmann transport, 4 runs (10 atoms): from 3 s (6 bands, 50 irreducible k-points) to 8 s (6 bands, 654 irreducible k-points) on 4 vCPUs (AMD EPYC), summing to 19 s.", "Together these used 55 vCPU-minutes."]}}